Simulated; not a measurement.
{"formula": "Cd2ScTaO6", "space_group": "P2_1/c", "property": "Bader charges", "method": {"name": "r²SCAN, with Bader's analysis of the density", "program": "our DFT code", "known_error": "In our tests on over 100 crystals, our DFT code's and VASP's mean charges of an element differed by 0.01 e in the median, and by about 0.3 e at most, in perchlorates, where our DFT code's match a calculation with all the electrons."}, "notes": ["A Bader charge is not an oxidation state: in a salt it's usually smaller, and in an alloy it also counts how the atoms share the space.", "Our own script averages the atoms' charges, and gives any maximum of the density on a bond between two like atoms of a non-metal or metalloid to those atoms.", "The values leave out spin–orbit coupling.", "The remaining notes are on the crystal's structure and ground state.", "In a wide-gap oxide of Ti, V, Nb, Ta, Mo or W, the gap in r²SCAN is typically 0 to 15% below the measured edge of absorption, by our tests."], "structure": {"cell": {"a": 5.437, "b": 5.593, "c": 9.556, "beta": 124.58}, "sites": [["Cd", "4e", 0.2604, 0.0453, 0.7499], ["Sc", "2a", 0, 0, 0], ["Ta", "2d", 0.5, 0, 0.5], ["O", "4e", 0.1523, 0.0434, 0.2577], ["O", "4e", 0.2543, 0.6898, 0.0533], ["O", "4e", 0.3741, 0.2037, 0.0587]], "relaxed_in": "r²SCAN", "starting_structure": "a calculated one from the Alexandria database"}, "values": {"mean_charges_e": {"Cd": 1.34, "Sc": 2.13, "Ta": 3.03, "O": -1.31}, "mean_basin_volumes_Å3": {"Cd": 13.9, "Sc": 8.2, "Ta": 8.8, "O": 12.5}}, "ground_state": {"method": "r²SCAN", "program": "our DFT code", "energy_above_hull_meV_per_atom": 0, "magnetic_order": "none"}, "run_times": {"this_property": ["Our DFT code, r²SCAN single point with Bader charges (20 atoms, 160 k-points): 9 s on 16 vCPUs (AMD EPYC)."]}}